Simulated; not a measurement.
{"formula": "SrLa2Sc2O7", "space_group": "I4/mmm", "property": "relaxed structure and formation energy", "method": {"name": "r²SCAN", "program": "dft", "known_error": "On oxides and halides in our tests, it missed measured formation enthalpies by 0.07 eV per atom and volumes by 1% on average. Its competing phases and elements may have used any of our builds. Put on one zero, their energies agreed within 0.13 meV per atom in nine of ten, but about one magnetic run in fifty ended in another state."}, "notes": ["A learned potential took the relaxation's first steps, and DFT finished it. No distortion of lower symmetry was looked for, except any that an order of spins or orbitals brings, so the crystal may be unstable against one.", "The hull is built from a list of measured and predicted phases of these elements, in the same method. Most of those were relaxed by a learned potential and then loosely by DFT, which in a few left the potential's cell as it was.", "In our tests the cohesive energies of 22 transition metals missed by 0.4 eV per atom on average, and a compound carries its elements' errors in proportion.", "A label such as O1 counts that element's sites, in the structure's order.", "Our list of phases has no other structure of this formula, so none was compared.", "The relaxed crystal is itself among the listed phases, one from the Materials Project.", "The gap in r²SCAN is typically 20 to 30% too narrow, by our tests."], "values": {"formation_energy_eV_per_atom": -3.648, "energy_above_hull_meV_per_atom": 42, "cohesive_energy_eV_per_atom": 6.78, "band_gap_eV": 3.87, "gap_is_direct": false, "least_direct_gap_eV": 3.91, "density_g_per_cm3": 5.52, "volume_Å3_per_atom": 14.22, "magnetic_order": "none", "dimensions_of_bonding": 3, "is_polar": false, "nearest_neighbours_Å": {"Sc–O": 2.03, "La–O": 2.28, "Sr–O": 2.87}, "neighbours": {"Sr": "12 O (4 at 2.87 and 8 at 3.01 Å) [SrO₁₂ cuboctahedron]", "La": "9 O (1 at 2.28, 4 at 2.56 and 4 at 2.91 Å)", "Sc": "6 O (1 at 2.03, 4 at 2.04 and 1 at 2.28 Å) [ScO₆ octahedron, uneven bonds, angles 84 to 96°]", "O1": "2 Sc at 2.03 Å (180° apart) and 4 Sr at 2.87 Å", "O2": "1 Sc at 2.28 Å and 5 La (1 at 2.28 and 4 at 2.91 Å)", "O3": "2 Sc at 2.04 Å (169° apart), 2 La at 2.56 Å and 2 Sr at 3.01 Å"}, "shortest_distances_of_other_pairs_Å": {"La–Sc": 3.37, "Sr–Sc": 3.51, "Sr–La": 3.79}, "lowest_mixture_of_other_formulas": [{"formula": "LaScO3", "space_group": "Pnma", "share_of_atoms": 0.833, "formation_energy_eV_per_atom": -3.833, "structure_is_from": "the Materials Project"}, {"formula": "SrO", "space_group": "Fm-3m", "share_of_atoms": 0.167, "formation_energy_eV_per_atom": -2.976, "structure_is_from": "the Materials Project"}], "energy_above_that_mixture_meV_per_atom": 42}, "structure": {"cell": {"a": 4.054, "c": 20.763}, "sites": [["Sr", "2a", 0, 0, 0], ["La", "4e", 0, 0, 0.1827], ["Sc", "4e", 0, 0, 0.4023], ["O", "2b", 0, 0, 0.5], ["O", "4e", 0, 0, 0.2926], ["O", "8g", 0, 0.5, 0.1073]], "relaxed_in": "r²SCAN", "before_relaxation": {"source": "a calculated one from the Materials Project", "space_group": "I4/mmm", "cell": {"a": 4.092, "c": 20.881}, "sites": [["Sr", "2a", 0, 0, 0], ["La", "4e", 0, 0, 0.1828], ["Sc", "4e", 0, 0, 0.4021], ["O", "2b", 0, 0, 0.5], ["O", "4e", 0, 0, 0.2918], ["O", "8g", 0, 0.5, 0.1077]]}}, "notes_on_the_results": {"notes": ["Through its 12 O, Sr shares faces with 4 Sr, 2 La and 8 Sc, and corners with 4 Sr and 8 La. Through its 9 O, La shares faces with 1 Sr, 4 La and 4 Sc, edges with 4 La, and corners with 4 Sr, 4 La and 1 Sc. Through its 6 O, Sc shares faces with 4 Sr and 4 La, and corners with 1 La and 5 Sc (Sc–O–Sc 169 to 180°).", "The formation energy is relative to fcc Sr (ferromagnetic in r²SCAN, unlike the real metal; the moments lower that metal by about 8 meV per Sr atom), double hcp La, hcp Sc (ferromagnetic in r²SCAN, unlike the real metal; the moments lower that metal by about 40 meV per Sc atom) and O₂ molecules.", "No moments survive from a start with parallel spins.", "The band gap is indirect, from the zone-boundary point k = (0.5, 0.5, 0) to the zone-boundary point k = (0, 0, 1). The least direct gap lies at the zone-boundary point k = (0, 0, 1). Here k is in the reciprocal axes of the conventional cell."]}, "run_times": {"relaxation_and_ground_state": ["r²SCAN single point, 2 runs (12 atoms): 6 s (243 k-points) and 12 s (64 k-points, spin-polarised) on 4 vCPUs.", "r²SCAN relaxation (12 atoms, 64 k-points, 6 steps): 6 s on 4 vCPUs (Intel Xeon 6975P-C).", "r²SCAN single point with band energies, 2 runs (12 atoms, 64 k-points): 5 s (bands at 12 k-points) and 11 s (bands at 53 k-points) on 4 vCPUs.", "Together these used 2.7 vCPU-minutes."]}}